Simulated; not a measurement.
{"formula": "CdAlSbS", "space_group": "R3m", "property": "Seebeck coefficient against doping and temperature", "of": {"carriers": "holes"}, "method": {"name": "Boltzmann equation at a constant relaxation time, on HSE06's bands with spin–orbit coupling, as our own script fitted them to its levels and r²SCAN's", "program": "The DFT code and BoltzTraP2 26.3.1", "known_error": "In our tests on 16 doped crystals with gaps under 1 eV in r²SCAN, it missed 66 measured coefficients by 20 μV/K in the median, and nine in ten by under 70."}, "notes": ["BoltzTraP2 interpolated the bands from 149 k-points that symmetry leaves distinct, and misses further points near the edges by about 1 meV.", "Each mass is that of one parabolic band with as many holes and the same conductivity or Seebeck coefficient. Those are of the holes alone, and count the undoped crystal's own among them.", "While one sign of carrier conducts, the coefficient depends on how the relaxation time changes with energy, and not on its length. The second set of values has scattering in proportion to the density of states, which in doped crystals missed measurements by more, nearly always falling short, and sometimes had the wrong sign.", "Doping only moves the Fermi level in the static crystal's bands, which is crude at 10²¹ per cm³. Phonon drag and polarons are left out, and whether the crystal can be so doped or so heated isn't calculated.", "The remaining notes are on the crystal's structure and ground state.", "Without spin–orbit coupling, a narrow gap in r²SCAN+rVV10 of a compound of Sb, Te, Hg or Tl can be too wide as well as too narrow.", "With spin–orbit coupling a gap in r²SCAN+rVV10 is usually too narrow, so it needn't be nearer the real one than the gap without."], "caution": "Some of these results are doubtful; see the notes after them.", "values": {"net_doping_per_cm3": [1e+18, 1e+19, 1e+20, 1e+21], "seebeck_coefficient_microvolt_per_K": {"300 K": [375, 190, 70, 26], "600 K": [483, 290, 127, 52], "900 K": [517, 353, 175, 75]}, "seebeck_coefficient_with_scattering_by_density_of_states_microvolt_per_K": {"300 K": [307, 127, 21, 8], "600 K": [405, 213, 61, 17], "900 K": [358, 271, 101, 28]}, "seebeck_coefficient_by_axis_microvolt_per_K": {"a": {"300 K": [375, 191, 71, 26], "600 K": [483, 290, 128, 52], "900 K": [530, 354, 176, 76]}, "c": {"300 K": [369, 183, 47, 29], "600 K": [461, 268, 102, 50], "900 K": [184, 324, 154, 69]}}, "conductivity_over_relaxation_time_1e18_per_ohm_m_s": {"300 K": [0.1, 0.96, 7.1, 35], "600 K": [0.081, 0.78, 6.4, 36], "900 K": [0.069, 0.65, 5.7, 36]}, "conductivity_over_relaxation_time_by_axis_1e18_per_ohm_m_s": {"a": {"300 K": [0.15, 1.4, 10, 52], "600 K": [0.12, 1.1, 9.3, 52], "900 K": [0.099, 0.95, 8.3, 53]}, "c": {"300 K": [0.011, 0.1, 0.61, 2.5], "600 K": [0.0077, 0.074, 0.52, 2.5], "900 K": [0.0078, 0.056, 0.44, 2.4]}}, "undoped_seebeck_coefficient_microvolt_per_K": {"600 K": -181, "900 K": -154}, "undoped_seebeck_coefficient_with_scattering_by_density_of_states_microvolt_per_K": {"600 K": -568, "900 K": -420}, "undoped_seebeck_coefficient_by_axis_microvolt_per_K": {"a": {"600 K": 49, "900 K": 14}, "c": {"600 K": -774, "900 K": -568}}, "undoped_conductivity_over_relaxation_time_1e18_per_ohm_m_s": {"600 K": 0.0008, "900 K": 0.022}, "undoped_conductivity_over_relaxation_time_by_axis_1e18_per_ohm_m_s": {"a": {"600 K": 0.00086, "900 K": 0.023}, "c": {"600 K": 0.00067, "900 K": 0.019}}, "undoped_carriers_of_each_sign_per_cm3": {"600 K": 3600000000000000.0, "900 K": 1.1e+17}, "fermi_level_below_the_valence_band_top_eV": {"300 K": [-0.05, 0.02, 0.15, 0.49], "600 K": [-0.16, -0.04, 0.13, 0.48], "900 K": [-0.3, -0.12, 0.09, 0.47]}, "conductivity_mass_in_electron_masses": {"300 K": [0.28, 0.29, 0.4, 0.8], "600 K": [0.35, 0.36, 0.44, 0.79], "900 K": [0.43, 0.43, 0.5, 0.78]}, "seebeck_mass_in_electron_masses": {"300 K": [0.4, 0.41, 0.52, 0.88], "600 K": [0.46, 0.47, 0.52, 0.88], "900 K": [0.51, 0.52, 0.55, 0.87]}, "highest_power_factor_over_relaxation_time_1e10_W_per_m_K2_s": {"300 K": 3.8, "600 K": 10, "900 K": 20}, "doping_at_that_power_factor_per_cm3": {"300 K": 3e+19, "600 K": 8e+19, "900 K": 1e+21}, "seebeck_coefficient_at_that_power_factor_microvolt_per_K": {"300 K": 126, "600 K": 143, "900 K": 75}, "with_a_coefficient_of_at_least_100_microvolt_per_K": {"highest_power_factor_over_relaxation_time_1e10_W_per_m_K2_s": {"900 K": 18}, "doping_at_that_power_factor_per_cm3": {"900 K": 2e+20}, "seebeck_coefficient_at_that_power_factor_microvolt_per_K": {"900 K": 144}}, "gap_of_these_bands_eV": 0.83}, "structure": {"cell": {"a": 4.267, "c": 20.548}, "sites": [["Cd", "3a", 0, 0, 0], ["Al", "3a", 0, 0, 0.4883], ["Sb", "3a", 0, 0, 0.8657], ["S", "3a", 0, 0, 0.3769]], "relaxed_in": "r²SCAN+rVV10", "starting_structure": "a calculated one, made by putting other elements into a structure from the Materials Project or the Crystallography Open Database and relaxing it with the learned potential PET-OMat"}, "ground_state": {"method": "r²SCAN+rVV10", "program": "dft", "energy_above_hull_meV_per_atom": 36, "magnetic_order": "none"}, "notes_on_the_results": {"notes": ["The bands are r²SCAN's, corrected by a fit to HSE06's own levels at 58 k-points. Near the edges the fit misses a point that is left out of it by about 1 meV, on average.", "The bands have a gap of 0.83 eV, against a gap of 0.49 eV in r²SCAN with spin–orbit coupling.", "Within 0.3 eV of their top, the valence bands have maxima at Γ (one valley).", "The undoped crystal's own electrons and holes change the coefficient by 10 μV/K or more up to 10¹⁸ per cm³ at 900 K, and the second set's often at heavier doping and lower temperature too. Those values hang on the gap, and on giving electrons and holes the same relaxation time.", "The undoped values hang on the gap, and the coefficient above all on the assumption that electrons and holes have the same relaxation time. At 600 K they hold only for a perfect crystal, since a real one's defects can outnumber so few carriers. At 300 K the gap is too wide for the sums to give them.", "The values without an axis are for grains of all orientations side by side. It can conduct under 5% as well along c as it does at best, so the coefficient there is of little use, and a few carriers of the other sign can set it.", "The highest power factor is sought among the dopings of 10¹⁷ to 10²¹ per cm³ that give the coefficient the carriers' own sign, and leave the Fermi level within 0.5 eV of the gap. At 900 K it is still rising at one of those limits. At 900 K its coefficient is under 100 μV/K in size, so the carriers' own conduction of heat would leave a poor thermoelectric."]}, "run_times": {"this_property": ["r²SCAN single point, 2 runs (4 atoms): 5 s (108 k-points) and 8 s (392 k-points) on 4 vCPUs.", "r²SCAN single point with band energies, 4 runs (4 atoms, 242 k-points): from 4 s (bands at 12 k-points) to 12 s (bands at 150 k-points) on 4 vCPUs, summing to 28 s.", "r²SCAN+SOC single point with band energies, 5 runs (4 atoms, 196 k-points): from 15 s (bands at 3 k-points) to 23 s (bands at 52 k-points) on 4 vCPUs (AMD EPYC), summing to 96 s.", "r²SCAN+SOC single point with band energies (4 atoms, 196 k-points, bands at 60 k-points): 9 s on 16 vCPUs (AMD EPYC).", "Gaussian-process model of a hybrid's correction to the bands, 3 runs: 1 to 2 s each on 4 vCPUs, summing to 5 s.", "HSE06+SOC single point with band energies, 2 runs (4 atoms, 64 k-points, light settings): 60 s (bands at 28 k-points) and 68 s (bands at 20 k-points) on 16 vCPUs (AMD EPYC).", "BoltzTraP2, band interpolation and Boltzmann transport (4 atoms, 6 bands, 149 irreducible k-points): 18 s on 4 vCPUs (Intel Xeon).", "BoltzTraP2, band interpolation and search for valleys (4 atoms, 6 bands, 149 irreducible k-points): 20 s on 4 vCPUs (Intel Xeon).", "Together these used 49 vCPU-minutes."]}}